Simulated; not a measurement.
{"title": "Selective deposition: binding and first reactions of Hf(MeCp)₂Me(OMe) [methoxo(methyl)bis(methylcyclopentadienyl)hafnium] on amorphous Ta₂O₅ with 4.7 OH per nm²", "notation": "A star marks what is bound to the surface. MeCp is methylcyclopentadienyl, Me is methyl and OMe is methoxo.", "series": [{"series": "Selective deposition: Hf(MeCp)₂Me(OMe) [methoxo(methyl)bis(methylcyclopentadienyl)hafnium] on each surface", "what_changes": "the surface"}, {"series": "Selective deposition: each precursor on amorphous Ta₂O₅ with 4.7 OH per nm²", "what_changes": "the precursor"}], "method": {"slab": "The slab was cut from a glass that the learned potential PET-MAD-S 1.6 quenched from the melt, and that r²SCAN+rVV10 relaxed to zero stress. Its lower part is held, and carries three split water molecules. That potential placed the water, and annealed the slab, and r²SCAN+rVV10 then chose among several forms. For this record DFT relaxed all but the 49 held atoms of the slab's 102 (Ta₂₄H₁₂O₆₆), in a periodic cell of 11.13 by 11.42 Å at 92° (1.27 nm²) that is 35 Å high.", "dft": "Plane-wave PAW DFT, with a cutoff of 540 eV (around which the plane waves fade out), the Γ point alone, Gaussian smearing of 0.01 eV and a dipole correction. Each gas is one molecule in a box, at the same cutoff. Structures were converged on r²SCAN+rVV10's own forces, to 0.03 eV/Å unless a doubt says otherwise, by our optimiser, in which a learned potential only chooses the next point. Each energy is then a single point with a search for lower electronic states, magnetic ones included. The values in HSE06-D3(BJ), optB88-vdW, rev-vdW-DF2 and ωB97M-V are such single points on r²SCAN+rVV10's structures, and not those methods' own minima or saddles.", "search_for_poses": "Poses of the whole molecule were proposed by the learned potential PET-MAD-S 1.6.0 and another learned potential, from 240 starts and by brief heating. DFT relaxed 7 of the lowest. The bound state is the lowest that stayed whole, of those and of the reactions' own starts, and a lower one may exist.", "search_for_reactions": "The sorts of reaction were chosen by rule, from the molecule's groups and the face's sites. Each was searched with the potential PET-MAD (PET-MAD-S 1.6, learned from r²SCAN without spin), with D3(BJ) added, from many docked starts at a few sites of each kind and from the lowest poses, by climbing from half-made bonds and by driving them. A second search with a learned potential proposed further paths. DFT followed the likeliest paths of the likeliest sorts, going by their tops and by how firmly their products are held. A product is its own path's, and a lower one may lie at another site. A saddle has a negative curvature in DFT, and was followed down on both sides. No barrier was searched for between the gas, the bound state and a path's own start. A lower path, or another reaction altogether, may exist.", "warnings": "The optimiser's points go through the program's interface for dynamics, which can warn of a trajectory's energy whenever the search jumps to an unrelated structure. A real change of electronic state at a given structure shows against its single point, and is then listed as a doubt.", "states": "All of these are r²SCAN+rVV10's, unless a key names another method. An atom's number is its place in the cell, and a bonded neighbour is any atom within about 1.3 times the sum of the covalent radii, which at a saddle can be a mere contact. Energies count from the surface before the step, with any arriving gas far away. An imaginary wavenumber is from DFT's curvature along a direction that the optimiser's model gave, so its size is a lower limit. A slab's gap and edges are those of the whole thin slab at its k-points, surface states and underside included, so they aren't the material's own. Where a molecule has no bound empty level, its LUMO is a state of its box. The dipole is the whole cell's, and is positive where its positive end is on top. Lists of vibrations hold the other atoms still, and so can give a smaller imaginary one. Positions are those of the molecule and the atoms that hold it, with the vacuum along +z."}, "known_errors": ["This method's transition states missed our check against measurements: r²SCAN+rVV10 put 18 of 19, mostly of small molecules on silicon and metals, lower against the gas than experiments do, and was off by 0.38 eV on average (76% of their mean size, or 3.7 decades in a rate at 250 °C), and rev-vdW-DF2 by 0.30 eV (59%). A second check judged r²SCAN+rVV10's mean errors by pass marks that we fixed beforehand. Its measurements are mostly of small molecules, and its desorptions mostly of weakly bound ones, near 200 K. The 55 free-energy barriers to desorption from metals were 22% off, mostly too high, which passes, but is no better than guessing one value for all (rev-vdW-DF2 was 30% off, mostly too low, and misses). Without Au and Ag r²SCAN+rVV10's error is 32%, which would miss. The 31 on bare oxides and graphite were 18% off, which passes (rev-vdW-DF2 was 29% off, and misses). The 20 prefactors of desorption were 1.5 decades off, mostly too high, which only just passes, but is no better than guessing one value for all. The 16 free-energy barriers to a first reaction on metals were 26% off, mostly too low, which misses (rev-vdW-DF2 was 26% off, mostly too low, and misses). The 14 free-energy barriers to a layer's decomposition on metals were 51% off, mostly too high, which misses, and is no better than guessing one value for all (rev-vdW-DF2 was 50% off, and misses). The worst was four times too high, in a perfect layer that left its fragments no free site, and 3 more layers gave no value. The 10 chances that a precursor reacts at a collision were 4.2 decades off, too high in 8, which misses, and is no better than guessing one value for all (rev-vdW-DF2 was 4.0 decades off, too high in 8, and misses). About half of those references are our estimates from the dose that saturates a face, whereas the calculation is for its best site. The 12 chances that H₂ or CH₄ reacts at a collision with a metal were 1.6 decades off, too high in 12, which passes (rev-vdW-DF2 was 1.0 decades off, too high in 10, and passes). The 43 full layers' densities were 27% off, which misses. On metals the outcome was right for 42 of 43 molecules that react on heating, and 18 of 27 that leave whole, which misses. Another 5 of its slowest cases hadn't ended. No rate was checked for a precursor of Mo, Ru or Hf, on a native oxide, or for any precursor on a layer.", "In r²SCAN+rVV10, 39 bound states moved by 0.02 eV on average (1% of the binding), and by 0.2 eV at most. The tops of 34 fastest reactions moved by 0.11 eV (11% of the barrier): four were lower by 0.1 to 0.5 eV, and three were higher, the worst by 0.8 and 1.2 eV. Once a slower reaction's top fell by 0.5 eV, which made it the fastest. Both searches share their potentials and their rules for sites, so they can miss the same path.", "Outside the rates, energies are electronic ones, extrapolated to no smearing, with no zero-point, thermal or entropy terms and no spin–orbit coupling. They hold for this slab and coverage, and the slab's size wasn't varied for this case.", "The face is one ideal slab, without steps, defects or impurities other than any that its description names, and it carries one such molecule in each cell.", "These are calculated steps on ideal slabs, and no forecast of whether or where a film grows, even where the methods agree. A rule that we built on such steps called 22 of 50 published cases of selective deposition rightly (44%), where always saying “no selectivity” gets 25.", "The Ta₂O₅ slab isn't in its lowest form. The values here count from the slab as it was prepared, unless they say otherwise."], "doubts": ["This is one patch of 1.3 nm² of one glass, whose sites differ from each other and from other patches'.", "Some of these results are doubtful; see the notes after them."], "binding": {"value": {"quantity": "adsorption energy, which is negative where it binds. With its sign turned it's the barrier to desorption, if none lies in the way of adsorption", "eV": {"r²SCAN+rVV10": -1.95, "HSE06-D3(BJ)": -2.12, "optB88-vdW": -2.05, "rev-vdW-DF2": -1.66, "ωB97M-V": -2.14}, "agreement": "The slab's 5 methods with dispersion agree on the sign, and span 0.48 eV, or 25% of r²SCAN+rVV10's value."}, "relaxed_poses_above_the_lowest_in_r²SCAN+rVV10_eV": "0.00, 0.16, 0.17, 0.22, 0.39, 0.47, 0.51. These are the relaxations' own energies, before any search for a lower magnetic state.", "held_by": "1 bond between its O and the face's Ta and 1 bond between its Hf and the face's O", "shortest_distances_Å": {"its O to the face's Ta": 2.02, "its Hf to the face's O": 2.19}, "its_most_stretched_bond": "Hf–O, by 21%", "states": {"the surface alone": {"bonded_neighbours_Å": {"Ta72": "O56 1.88, O82 1.89, O68 1.90, O66 1.91, O63 2.05", "O82": "H99 0.96, Ta72 1.89"}, "bader_charges_e": {"Ta72": 2.99, "O82": -1.19}, "gap_eV": {"r²SCAN+rVV10": 3.77, "HSE06-D3(BJ)": 4.87}, "band_edges_from_the_vacuum_eV": {"r²SCAN+rVV10": {"highest_filled": -6.63, "lowest_empty": -2.87}, "HSE06-D3(BJ)": {"highest_filled": -7.41, "lowest_empty": -2.54}}, "dipole_e_Å": 0.37}, "the free molecule": {"bonded_neighbours_Å": {"Hf103": "O135 1.93, 11 C at 2.26 to 2.56", "O135": "C134 1.39, Hf103 1.93"}, "bader_charges_e": {"Hf103": 2.27, "O135": -1.24}, "homo_lumo_gap_eV": {"r²SCAN+rVV10": 4.4, "HSE06-D3(BJ)": 5.19}}, "the bound molecule": {"bonded_neighbours_Å": {"Ta72": "O56 1.91, O68 1.93, O66 1.94, O135 2.02, O82 2.04, O63 2.08", "O82": "H99 0.96, Ta72 2.04, Hf103 2.19", "Hf103": "O82 2.19, O135 2.34, 11 C at 2.30 to 2.60", "O135": "C134 1.44, Ta72 2.02, Hf103 2.34"}, "bader_charges_e": {"Ta72": 3.04, "O82": -1.26, "Hf103": 2.28, "O135": -1.2, "sum over the atoms from the gas": 0.16}, "gap_eV": {"r²SCAN+rVV10": 2.97, "HSE06-D3(BJ)": 3.76}, "dipole_e_Å": 0.49}}, "vibrations": {"method": "r²SCAN+rVV10, harmonic, with imaginary wavenumbers written as negative", "moving_atoms": "C14H21HfO2", "zero_point_energy_less_the_reactants_eV": 0.16, "wavenumbers_per_cm": [3766, 3249, 3240, 3231, 3226, 3221, 3214, 3209, 3194, 3132, 3103, 3102, 3089, 3083, 3057, 3052, 3052, 3023, 3000, 2984, 2982, 1525, 1522, 1503, 1499, 1498, 1494, 1482, 1477, 1471, 1465, 1455, 1443, 1438, 1418, 1411, 1402, 1397, 1381, 1378, 1274, 1265, 1262, 1257, 1203, 1180, 1166, 1091, 1086, 1075, 1067, 1064, 1051, 1049, 1046, 1013, 998, 989, 950, 948, 940, 931, 923, 913, 877, 870, 867, 833, 829, 819, 805, 682, 648, 643, 640, 633, 631, 623, 618, 572, 501, 465, 460, 438, 436, 353, 346, 337, 334, 332, 307, 294, 288, 274, 270, 259, 245, 237, 210, 206, 181, 172, 153, 139, 133, 124, 86, 82, 67, 59, 33, 31, 25, 17]}, "positions_Å": "O56 9.32 3.11 14.69; O63 8.33 5.72 15.19; O66 6.35 4.27 15.28; O68 7.42 2.04 16.28; Ta72 8.11 3.82 15.99; O82 9.84 4.24 16.97; H99 10.67 4.31 16.48; Hf103 9.73 4.40 19.15; C104 11.73 2.93 19.61; C105 11.12 2.29 18.52; C106 11.74 2.03 17.18; C107 9.84 1.85 18.95; C108 9.69 2.18 20.32; C109 10.85 2.87 20.73; H110 12.72 3.37 19.60; H111 12.39 2.85 16.86; H112 10.98 1.87 16.41; H113 12.35 1.13 17.23; H114 9.10 1.35 18.34; H115 8.84 1.96 20.94; H116 11.05 3.25 21.72; C117 10.62 6.60 18.18; C118 9.52 6.95 18.99; C119 8.25 7.59 18.53; C120 9.87 6.62 20.33; C121 11.16 6.05 20.33; C122 11.62 6.02 18.99; H123 10.67 6.70 17.11; H124 8.17 7.55 17.44; H125 8.21 8.64 18.84; H126 7.36 7.10 18.95; H127 9.25 6.79 21.20; H128 11.70 5.71 21.20; H129 12.57 5.65 18.64; C130 8.09 4.51 20.76; H131 7.46 5.40 20.69; H132 7.42 3.65 20.78; H133 8.58 4.55 21.74; C134 6.41 3.92 18.39; O135 7.74 4.24 17.93; H136 6.40 2.91 18.82; H137 5.71 3.96 17.56; H138 6.12 4.64 19.15"}, "reactions": [{"sort": "exchange of its Me with the face's O–H", "equation": "O–H* + Hf(MeCp)₂Me(OMe) → O–Hf(MeCp)₂(OMe)* + CH₄", "reacting_bonds": {"where_the_path's_search_began": "at an OH bonded to one Ta, with that group's own hydrogen", "bonds_to_form": ["H99–C130", "Hf103–O82"], "bonds_to_break": ["O82–H99", "Hf103–C130"]}, "outcome": "One saddle was found on the path.", "values": [{"quantity": "barrier, from the bound molecule to the highest saddle", "eV": {"r²SCAN+rVV10": 0.56, "HSE06-D3(BJ)": 0.69, "optB88-vdW": 0.59, "rev-vdW-DF2": 0.53, "ωB97M-V": 0.73}, "agreement": "The slab's 5 methods with dispersion span 0.20 eV, or 36% of r²SCAN+rVV10's value."}, {"quantity": "energy of the highest saddle, from the reactants apart", "eV": {"r²SCAN+rVV10": -1.39, "HSE06-D3(BJ)": -1.43, "optB88-vdW": -1.46, "rev-vdW-DF2": -1.12, "ωB97M-V": -1.41}, "agreement": "The slab's 5 methods with dispersion agree on the sign, and span 0.34 eV, or 24% of r²SCAN+rVV10's value."}, {"quantity": "reaction energy with all the products on the surface, from the reactants apart", "eV": {"r²SCAN+rVV10": -3.29, "HSE06-D3(BJ)": -3.36, "optB88-vdW": -3.42, "rev-vdW-DF2": -3.01, "ωB97M-V": -3.36}, "agreement": "The slab's 5 methods with dispersion agree on the sign, and span 0.41 eV, or 12% of r²SCAN+rVV10's value."}, {"quantity": "reaction energy with the by-product in the gas, from the reactants apart", "eV": {"r²SCAN+rVV10": -3.06, "HSE06-D3(BJ)": -3.11, "optB88-vdW": -3.15, "rev-vdW-DF2": -2.81, "ωB97M-V": -3.13}, "agreement": "The slab's 5 methods with dispersion agree on the sign, and span 0.34 eV, or 11% of r²SCAN+rVV10's value."}, {"quantity": "desorption energy of the by-product, which includes the surface's relaxation afterwards, with no barrier searched for", "eV": {"r²SCAN+rVV10": 0.22, "HSE06-D3(BJ)": 0.24, "optB88-vdW": 0.27, "rev-vdW-DF2": 0.2, "ωB97M-V": 0.23}, "agreement": "The slab's 5 methods with dispersion agree on the sign, and span 0.07 eV, or 32% of r²SCAN+rVV10's value."}], "states": [{"state": "the path's start", "is": "a minimum", "energy_eV": -1.91, "lengths_Å": {"H99–C130": 2.38, "Hf103–O82": 2.21, "O82–H99": 0.96, "Hf103–C130": 2.31}, "bonded_neighbours_Å": {"O82": "H99 0.96, Ta72 2.04, Hf103 2.21", "H99": "O82 0.96", "Hf103": "O82 2.21, O135 2.29, 11 C at 2.31 to 2.61", "C130": "H133 1.09, H132 1.10, H131 1.10, Hf103 2.31"}, "bader_charges_e": {"O82": -1.25, "H99": 0.61, "Hf103": 2.28, "C130": -0.4, "sum over the atoms from the gas": 0.13}, "gap_eV": {"r²SCAN+rVV10": 3.08, "HSE06-D3(BJ)": 3.85}, "dipole_e_Å": 0.67, "other_bonds_since_the_reactants": "Ta72–O135 formed"}, {"state": "the saddle", "is": "a saddle", "energy_eV": -1.39, "lengths_Å": {"H99–C130": 1.49, "Hf103–O82": 2.17, "O82–H99": 1.11, "Hf103–C130": 2.52}, "angles_deg": {"O82–H99–C130": 164, "Hf103–C130–H99": 57, "H99–O82–Hf103": 73, "C130–Hf103–O82": 66}, "imaginary_wavenumber_per_cm": 785, "bonded_neighbours_Å": {"O82": "H99 1.11, Ta72 1.94, Hf103 2.17", "H99": "O82 1.11, Hf103 2.12", "Hf103": "H99 2.12, O135 2.17, O82 2.17, 11 C at 2.46 to 2.62", "C130": "H133 1.09, H132 1.09, H131 1.10, Hf103 2.52"}, "bader_charges_e": {"O82": -1.26, "H99": 0.54, "Hf103": 2.31, "C130": -0.47}, "gap_eV": {"r²SCAN+rVV10": 3.52, "HSE06-D3(BJ)": 4.31}, "dipole_e_Å": 0.94, "other_bonds_since_the_reactants": "Ta72–O135 formed"}, {"state": "the path's end", "is": "a minimum", "energy_eV": -3.29, "lengths_Å": {"H99–C130": 1.09, "Hf103–O82": 1.98, "O82–H99": 2.71, "Hf103–C130": 4.34}, "bonded_neighbours_Å": {"O82": "Ta72 1.90, Hf103 1.98", "H99": "C130 1.09", "Hf103": "O82 1.98, O135 2.03, 10 C at 2.48 to 2.56", "C130": "H132 1.09, H131 1.09, H133 1.09, H99 1.09"}, "bader_charges_e": {"O82": -1.2, "H99": 0.01, "Hf103": 2.38, "C130": -0.01}, "gap_eV": {"r²SCAN+rVV10": 3.51, "HSE06-D3(BJ)": 4.32}, "dipole_e_Å": 0.99, "other_bonds_since_the_reactants": "Ta72–O135 formed"}, {"state": "the surface after the step", "is": "a minimum", "lengths_Å": {"Hf103–O82": 1.97}, "bonded_neighbours_Å": {"O82": "Ta72 1.90, Hf103 1.97", "Hf103": "O82 1.97, O135 2.03, 10 C at 2.48 to 2.56"}, "bader_charges_e": {"O82": -1.19, "Hf103": 2.38}, "gap_eV": {"r²SCAN+rVV10": 3.5, "HSE06-D3(BJ)": 4.31}, "band_edges_from_the_vacuum_eV": {"r²SCAN+rVV10": {"highest_filled": -5.51, "lowest_empty": -2.01}, "HSE06-D3(BJ)": {"highest_filled": -5.95, "lowest_empty": -1.64}}, "dipole_e_Å": 0.99, "other_bonds_since_the_reactants": "Ta72–O135 formed"}, {"state": "the leaving gas", "is": "a molecule of CH₄", "lengths_Å": {"H99–C130": 1.09}, "bonded_neighbours_Å": {"H99": "C130 1.09", "C130": "H131 1.09, H99 1.09, H133 1.09, H132 1.09"}, "bader_charges_e": {"H99": -0.01, "C130": 0.02}, "homo_lumo_gap_eV": {"r²SCAN+rVV10": 9.74, "HSE06-D3(BJ)": 10.18}}], "vibrations_at_its_top": {"method": "r²SCAN+rVV10, harmonic, with imaginary wavenumbers written as negative", "moving_atoms": "C14H21HfO2", "zero_point_energy_less_the_reactants_eV": 0.05, "wavenumbers_per_cm": [3251, 3244, 3233, 3228, 3217, 3215, 3210, 3205, 3137, 3111, 3109, 3107, 3099, 3094, 3071, 3062, 3032, 3017, 3007, 2985, 1899, 1525, 1517, 1509, 1504, 1490, 1488, 1480, 1474, 1470, 1467, 1464, 1448, 1440, 1423, 1409, 1404, 1401, 1379, 1376, 1273, 1266, 1256, 1253, 1194, 1192, 1168, 1097, 1087, 1070, 1068, 1061, 1048, 1047, 1044, 1036, 999, 995, 991, 956, 951, 946, 925, 910, 871, 869, 854, 844, 832, 823, 815, 802, 664, 648, 647, 629, 627, 623, 618, 588, 486, 431, 382, 365, 360, 341, 336, 330, 326, 319, 304, 301, 288, 264, 259, 243, 236, 226, 212, 192, 189, 171, 155, 148, 135, 128, 92, 78, 71, 49, 35, 28, 25, -783]}, "positions_Å": {"the saddle": "Ta72 8.06 3.84 16.02; O82 9.40 4.17 17.38; H99 10.29 4.63 17.84; Hf103 8.72 5.39 19.03; C104 8.33 7.71 20.11; C105 7.25 7.55 19.21; C106 5.80 7.69 19.56; C107 7.81 7.50 17.91; C108 9.21 7.60 18.01; C109 9.54 7.74 19.38; H110 8.24 7.81 21.18; H111 5.16 7.61 18.69; H112 5.63 8.68 20.01; H113 5.47 6.96 20.30; H114 7.26 7.36 16.99; H115 9.92 7.59 17.19; H116 10.53 7.86 19.79; C117 7.60 4.72 21.15; C118 7.55 3.51 20.40; C119 6.34 2.74 20.01; C120 8.88 3.10 20.18; C121 9.75 3.99 20.86; C122 8.96 5.00 21.45; H123 6.74 5.27 21.49; H124 6.30 1.82 20.60; H125 6.37 2.43 18.96; H126 5.42 3.29 20.19; H127 9.18 2.24 19.60; H128 10.82 3.92 20.90; H129 9.32 5.82 22.05; C130 11.22 5.38 18.73; H131 11.84 4.47 18.73; H132 11.62 6.07 17.98; H133 11.38 5.83 19.71; C134 5.71 4.93 17.86; O135 7.11 4.69 17.75; H136 5.16 4.07 17.47; H137 5.43 5.81 17.28; H138 5.44 5.09 18.90", "the surface after the step": "Ta72 8.05 3.84 15.98; O82 9.20 4.21 17.44; Hf103 8.21 4.97 18.97; C104 8.25 7.15 20.24; C105 7.26 7.33 19.24; C106 5.81 7.59 19.46; C107 7.93 7.29 17.99; C108 9.31 7.09 18.21; C109 9.51 6.99 19.60; H110 8.07 7.14 21.30; H111 5.23 7.54 18.53; H112 5.67 8.59 19.88; H113 5.36 6.89 20.17; H114 7.45 7.34 17.02; H115 10.06 6.98 17.44; H116 10.46 6.85 20.10; C117 7.53 4.17 21.25; C118 7.10 3.14 20.38; C119 5.70 2.66 20.18; C120 8.25 2.58 19.78; C121 9.39 3.23 20.31; C122 8.95 4.21 21.22; H123 6.89 4.79 21.86; H124 5.52 1.80 20.83; H125 5.53 2.33 19.16; H126 4.97 3.42 20.44; H127 8.24 1.81 19.03; H128 10.42 3.04 20.02; H129 9.58 4.88 21.79; C134 5.28 4.71 17.60; O135 6.70 4.55 17.69; H136 4.85 3.85 17.08; H137 5.04 5.61 17.04; H138 4.86 4.79 18.60"}}, {"sort": "exchange of its OMe with the face's O–H", "equation": "O–H* + Hf(MeCp)₂Me(OMe) → O–Hf(MeCp)₂Me* + MeOH", "reacting_bonds": {"where_the_path's_search_began": "at an OH bonded to one Ta, with that group's own hydrogen", "bonds_to_form": ["H99–O135", "Hf103–O82"], "bonds_to_break": ["O82–H99"], "bonds_free_to_break_or_stay": ["Hf103–O135"]}, "outcome": "One saddle was found on the path.", "values": [{"quantity": "barrier, from the bound molecule to the highest saddle", "eV": {"r²SCAN+rVV10": 0.76, "HSE06-D3(BJ)": 0.75, "optB88-vdW": 0.79, "rev-vdW-DF2": 0.69, "ωB97M-V": 0.86}, "agreement": "The slab's 5 methods with dispersion span 0.17 eV, or 22% of r²SCAN+rVV10's value."}, {"quantity": "energy of the highest saddle, from the reactants apart", "eV": {"r²SCAN+rVV10": -1.19, "HSE06-D3(BJ)": -1.37, "optB88-vdW": -1.27, "rev-vdW-DF2": -0.97, "ωB97M-V": -1.28}, "agreement": "The slab's 5 methods with dispersion agree on the sign, and span 0.40 eV, or 34% of r²SCAN+rVV10's value."}, {"quantity": "reaction energy with all the products on the surface, from the reactants apart", "eV": {"r²SCAN+rVV10": -1.38, "HSE06-D3(BJ)": -1.54, "optB88-vdW": -1.45, "rev-vdW-DF2": -1.13, "ωB97M-V": -1.52}, "agreement": "The slab's 5 methods with dispersion agree on the sign, and span 0.41 eV, or 30% of r²SCAN+rVV10's value."}, {"quantity": "reaction energy with the by-product in the gas, from the reactants apart", "eV": {"r²SCAN+rVV10": -1.21, "HSE06-D3(BJ)": -1.47, "optB88-vdW": -1.27, "rev-vdW-DF2": -1.02, "ωB97M-V": -1.34}, "agreement": "The slab's 5 methods with dispersion agree on the sign, and span 0.45 eV, or 37% of r²SCAN+rVV10's value."}, {"quantity": "desorption energy of the by-product, which includes the surface's relaxation afterwards, with no barrier searched for", "eV": {"r²SCAN+rVV10": 0.17, "HSE06-D3(BJ)": 0.07, "optB88-vdW": 0.18, "rev-vdW-DF2": 0.11, "ωB97M-V": 0.18}, "agreement": "The slab's 5 methods with dispersion agree on the sign, and span 0.11 eV, or 65% of r²SCAN+rVV10's value."}], "states": [{"state": "the saddle", "is": "a saddle", "energy_eV": -1.19, "lengths_Å": {"H99–O135": 1.05, "Hf103–O82": 2.91, "O82–H99": 1.39, "Hf103–O135": 2.16}, "angles_deg": {"O82–H99–O135": 153, "Hf103–O135–H99": 95, "H99–O82–Hf103": 59, "O135–Hf103–O82": 53}, "imaginary_wavenumber_per_cm": 56, "bonded_neighbours_Å": {"O82": "Ta72 1.80", "H99": "O135 1.05", "Hf103": "O135 2.16, 11 C at 2.26 to 2.56", "O135": "H99 1.05, C134 1.43, Hf103 2.16"}, "bader_charges_e": {"O82": -1.18, "H99": 0.66, "Hf103": 2.25, "O135": -1.24}, "gap_eV": {"r²SCAN+rVV10": 3.4, "HSE06-D3(BJ)": 4.17}, "dipole_e_Å": 0.85}, {"state": "the path's end", "is": "a minimum", "energy_eV": -1.38, "lengths_Å": {"H99–O135": 0.97, "Hf103–O82": 2.26, "O82–H99": 1.8, "Hf103–O135": 2.32}, "bonded_neighbours_Å": {"O82": "Ta72 1.82, Hf103 2.26", "H99": "O135 0.97", "Hf103": "O82 2.26, O135 2.32, 11 C at 2.30 to 2.57", "O135": "H99 0.97, C134 1.43, Hf103 2.32"}, "bader_charges_e": {"O82": -1.2, "H99": 0.62, "Hf103": 2.27, "O135": -1.2}, "gap_eV": {"r²SCAN+rVV10": 3.03, "HSE06-D3(BJ)": 3.78}, "dipole_e_Å": 0.66}, {"state": "the surface after the step", "is": "a minimum", "lengths_Å": {"Hf103–O82": 2.04}, "bonded_neighbours_Å": {"O82": "Ta72 1.84, Hf103 2.04", "Hf103": "O82 2.04, 11 C at 2.24 to 2.57"}, "bader_charges_e": {"O82": -1.2, "Hf103": 2.26}, "gap_eV": {"r²SCAN+rVV10": 2.96, "HSE06-D3(BJ)": 3.71}, "band_edges_from_the_vacuum_eV": {"r²SCAN+rVV10": {"highest_filled": -5.63, "lowest_empty": -2.67}, "HSE06-D3(BJ)": {"highest_filled": -6.06, "lowest_empty": -2.34}}, "dipole_e_Å": 0.51}]}], "other_sorts_that_were_searched": [{"sort": "scission of its Hf–Me bond", "equation": "Hf(MeCp)₂Me(OMe) → Hf(MeCp)₂(OMe)* + Me*", "outcome": "The potential ranked it behind those above, so DFT didn't follow it."}], "rates": {"about": "Rates are by transition-state theory, from each named method's energies on r²SCAN+rVV10's structures, with a value for each temperature. The spread is the range of the methods' logarithms. rev-vdW-DF2 and optB88-vdW are close kin, so their agreement shows little. Gases are ideal, with their translation, rigid rotation, symmetry number and spin. Calculated vibrations are r²SCAN+rVV10's harmonic ones, of the whole molecule and of the surface's light atoms that it engages. A small imaginary one counts as real, and any under 50 cm⁻¹ is raised to that. Estimated vibrations come from a rule of ours, which turns a gas's rigid motions into soft vibrations and is fitted to calculated ones, so their prefactors are only typical ones. On 919 calculated states, most of them outside that fit, it misses the free energy's thermal part by 12% on average (about 13-fold in a rate at 280 °C), and by far more with bulky ligands, so it's shifted to match a like calculated state where there is one. Every site is taken to cover 0.2 nm², to match the calculated one, to ignore its neighbours and to trap each molecule that strikes it while it's empty. Desorption follows from that by detailed balance. “At once” marks a constant over kT/h, about 10¹³ s⁻¹, where this theory fails and no spread is given. A reaction's rate is how fast an unreacted site is converted for good, if that were its only reaction. A product can fall back until its by-product leaves, or until a further step uses it up, which is assumed to take a second. Only the time that a site spends unreacted is counted, so a rate can exceed that step's. The rate includes the wait for a molecule, so it can't exceed the collisions, and methods that all reach that limit may still differ on the barrier. Tunnelling, other conformers and a weakly bound molecule's free gliding are left out, so the spread isn't the whole error. These are single steps on an ideal face, and not rates of growth.", "celsius": [150, 250, 350, 450], "gas_pressure_Pa": 10, "log10_collisions_with_a_site_per_second": [4.1, 4.1, 4.0, 4.0], "the_whole_molecule": {"vibrations": "calculated", "entropy_of_adsorption_J_per_mol_K_at_250_C_and_1_bar": -266, "desorption": {"log10_prefactor_per_second_at_250_C": 21.8, "arrhenius_activation_energy_eV_at_250_C": {"r²SCAN+rVV10": 1.79, "rev-vdW-DF2": 1.5, "optB88-vdW": 1.89, "HSE06-D3(BJ)": 1.96, "ωB97M-V": 1.98}, "log10_rate_constant_per_second": {"r²SCAN+rVV10": [0.4, 4.5, 7.2, 9.2], "rev-vdW-DF2": [3.9, 7.3, 9.6, 11.3], "optB88-vdW": [-0.8, 3.5, 6.5, 8.5], "HSE06-D3(BJ)": [-1.6, 2.9, 5.9, 8.1], "ωB97M-V": [-1.8, 2.7, 5.8, 8.0], "spread": [5.7, 4.6, 3.8, 3.3]}}, "log10_share_of_sites_taken_if_it_did_not_react": {"r²SCAN+rVV10": [0.0, -0.6, -3.2, -5.2], "rev-vdW-DF2": [-0.2, -3.3, -5.6, -7.3], "optB88-vdW": [0.0, -0.1, -2.4, -4.5], "HSE06-D3(BJ)": [0.0, 0.0, -1.9, -4.1], "ωB97M-V": [0.0, 0.0, -1.8, -4.0], "spread": [0.2, 3.3, 3.8, 3.3]}}, "reactions": [{"equation": "O–H* + Hf(MeCp)₂Me(OMe) → O–Hf(MeCp)₂(OMe)* + CH₄", "vibrations": "calculated", "over_its_transition_state_from_the_bound_molecule": {"log10_prefactor_per_second_at_250_C": 12.5, "arrhenius_activation_energy_eV_at_250_C": {"r²SCAN+rVV10": 0.46, "rev-vdW-DF2": 0.43, "optB88-vdW": 0.49, "HSE06-D3(BJ)": 0.59, "ωB97M-V": 0.63}, "log10_rate_constant_per_second": {"r²SCAN+rVV10": [7.0, 8.0, 8.7, 9.3], "rev-vdW-DF2": [7.3, 8.3, 9.0, 9.5], "optB88-vdW": [6.7, 7.8, 8.6, 9.1], "HSE06-D3(BJ)": [5.5, 6.8, 7.7, 8.4], "ωB97M-V": [5.0, 6.4, 7.4, 8.1], "spread": [2.3, 1.9, 1.6, 1.4]}}, "log10_reverse_rate_constant_per_second": {"r²SCAN+rVV10": [-11.5, -7.5, -4.7, -2.7], "rev-vdW-DF2": [-11.4, -7.4, -4.6, -2.6], "optB88-vdW": [-12.3, -8.1, -5.2, -3.1], "HSE06-D3(BJ)": [-11.9, -7.8, -4.9, -2.9], "ωB97M-V": [-12.3, -8.1, -5.2, -3.1], "spread": [0.9, 0.7, 0.6, 0.5]}, "desorption_of_its_by_product": {"log10_prefactor_per_second_at_250_C": 13.3, "arrhenius_activation_energy_eV_at_250_C": {"r²SCAN+rVV10": 0.11, "rev-vdW-DF2": 0.09, "optB88-vdW": 0.16, "HSE06-D3(BJ)": 0.13, "ωB97M-V": 0.12}, "log10_rate_constant_per_second": {"r²SCAN+rVV10": [12.0, 12.2, 12.4, 12.5], "rev-vdW-DF2": [12.3, 12.5, 12.6, 12.7], "optB88-vdW": [11.3, 11.7, 12.0, 12.1], "HSE06-D3(BJ)": [11.7, 12.1, 12.2, 12.4], "ωB97M-V": [11.8, 12.1, 12.3, 12.4], "spread": [1.0, 0.8, 0.6, 0.6]}}, "log10_chance_that_a_colliding_molecule_reacts_before_it_leaves": {"r²SCAN+rVV10": [0.0, 0.0, 0.0, -0.3], "rev-vdW-DF2": [0.0, 0.0, -0.7, -1.8], "optB88-vdW": [0.0, 0.0, 0.0, -0.1], "HSE06-D3(BJ)": [0.0, 0.0, 0.0, -0.2], "ωB97M-V": [0.0, 0.0, 0.0, -0.2], "spread": [0.0, 0.0, 0.7, 1.7]}, "log10_rate_per_site_per_second_if_it_were_the_only_reaction": {"r²SCAN+rVV10": [4.1, 4.1, 4.0, 3.7], "rev-vdW-DF2": [4.1, 4.0, 3.3, 2.2], "optB88-vdW": [4.1, 4.1, 4.0, 3.9], "HSE06-D3(BJ)": [4.1, 4.1, 4.0, 3.8], "ωB97M-V": [4.1, 4.1, 4.0, 3.8], "spread": [0.0, 0.1, 0.7, 1.7]}}, {"equation": "O–H* + Hf(MeCp)₂Me(OMe) → O–Hf(MeCp)₂Me* + MeOH", "vibrations": "calculated and estimated", "over_its_transition_state_from_the_bound_molecule": {"log10_prefactor_per_second_at_250_C": 13.7, "log10_rate_constant_per_second": {"r²SCAN+rVV10": [5.1, 6.7, 7.9, 8.7], "rev-vdW-DF2": [6.0, 7.5, 8.5, 9.2], "optB88-vdW": [4.9, 6.5, 7.7, 8.5], "HSE06-D3(BJ)": [5.3, 6.9, 8.0, 8.8], "ωB97M-V": [4.0, 5.8, 7.1, 8.0], "spread": [2.0, 1.7, 1.4, 1.2]}}, "log10_rate_per_site_per_second_if_it_were_the_only_reaction": {"r²SCAN+rVV10": [4.1, 4.1, 3.9, 3.3], "rev-vdW-DF2": [4.1, 3.8, 2.8, 1.9], "optB88-vdW": [4.0, 4.1, 4.0, 3.7], "HSE06-D3(BJ)": [4.1, 4.1, 4.0, 3.9], "ωB97M-V": [3.7, 4.1, 4.0, 3.7], "spread": [0.4, 0.3, 1.2, 2.0]}}]}, "notes_on_the_results": {"doubts": ["The bound molecule has a bond far longer than in the gas (Hf–O, by 21%), so it's only loosely called whole."]}, "run_times": ["placing of the adsorbate's starts, by geometry alone: 7 s on 4 vCPUs (Intel Xeon).", "relaxations with a learned potential, and not DFT, 2 runs (138 atoms): 2 to 78 s each on one shared H100.", "anneals by molecular dynamics, and relaxations with a learned potential, and not DFT, 3 runs (132 to 138 atoms): 17 to 47 s each on one shared H100.", "search for poses with the learned potential PET-MAD-S 1.6.0 and D3 (138 atoms): 2,413 s on 16 vCPUs (AMD EPYC).", "r²SCAN+rVV10 relaxation, with the learned potential PET-MAD choosing the steps, 15 runs (102 to 138 atoms): 52 to 300 s each on 16 vCPUs (AMD EPYC, Intel Xeon).", "r²SCAN+rVV10 single point, with a search for lower electronic states, 15 runs (102 to 138 atoms): 98 to 525 s each on 16 vCPUs (AMD EPYC, Intel Xeon).", "r²SCAN+rVV10 relaxation of a molecule in the DFT code, with the learned potential PET-MAD choosing the steps (36 atoms): 74 s on 16 vCPUs (AMD EPYC).", "r²SCAN+rVV10 single point of a molecule in the DFT code, with a search for lower electronic states (36 atoms): 57 s on 16 vCPUs (AMD EPYC).", "search for the step's paths with the learned potential PET-MAD and D3(BJ), 3 runs (138 atoms): 4,812 to 6,919 s each on 32 vCPUs (AMD EPYC, Intel Xeon).", "first guesses at the step's saddles with the learned potential PET-MAD and D3(BJ), 3 runs (138 atoms): 425 to 519 s each on 16 vCPUs (Intel Xeon).", "searches for saddles and their ends with a learned potential, and not DFT, 9 runs (138 atoms): 18 to 586 s each on one shared H100.", "turning groups about their bonds, with no energies, 3 runs: 3 to 5 s each on 4 vCPUs (Intel Xeon).", "checks of the proposed structures with the learned potential PET-MAD and D3(BJ), 3 runs (138 atoms): 272 to 348 s each on 8 vCPUs (Intel Xeon).", "r²SCAN+rVV10 search for saddles and their ends in the DFT code, with the learned potential PET-MAD choosing the steps, 2 runs (138 atoms): 1,158 to 4,209 s each on 32 vCPUs (AMD EPYC).", "r²SCAN+rVV10 relaxation of a molecule in the DFT code, with the learned potential PET-MAD choosing the steps, 2 runs (5 to 6 atoms): 18 to 52 s each on 8 vCPUs (AMD EPYC, Intel Xeon).", "r²SCAN+rVV10 single point of a molecule in the DFT code, with a search for lower electronic states, 2 runs (5 to 6 atoms): 46 to 48 s each on 8 vCPUs (Intel Xeon).", "rev-vdW-DF2 single point of a molecule in the DFT code, with a search for lower electronic states (36 atoms): 27 s on 16 vCPUs (AMD EPYC).", "optB88-vdW single point of a molecule in the DFT code, with a search for lower electronic states (36 atoms): 40 s on 16 vCPUs (Intel Xeon).", "HSE06-D3(BJ) single point of a molecule in the DFT code, with a search for lower electronic states (36 atoms): 16 s on one H200.", "ωB97M-V single point of a molecule in the DFT code, with a search for lower electronic states (36 atoms): 22 s on one H200.", "rev-vdW-DF2 single point of a molecule in the DFT code, with a search for lower electronic states, 2 runs (5 to 6 atoms): 14 to 30 s each on 8 vCPUs (AMD EPYC, Intel Xeon).", "optB88-vdW single point of a molecule in the DFT code, with a search for lower electronic states, 2 runs (5 to 6 atoms): 17 to 31 s each on 8 vCPUs (AMD EPYC, Intel Xeon).", "HSE06-D3(BJ) single point of a molecule in the DFT code, with a search for lower electronic states, 2 runs (5 to 6 atoms): 20 to 25 s each on 8 vCPUs (AMD EPYC, Intel Xeon).", "ωB97M-V single point of a molecule in the DFT code, with a search for lower electronic states, 2 runs (5 to 6 atoms): 42 to 79 s each on 8 vCPUs (AMD EPYC, Intel Xeon).", "rev-vdW-DF2 single point, with a search for lower electronic states, 2 runs (102 to 138 atoms): 52 to 67 s each on 16 vCPUs (AMD EPYC).", "optB88-vdW single point, with a search for lower electronic states, 2 runs (102 to 138 atoms): 66 to 84 s each on 16 vCPUs (AMD EPYC, Intel Xeon).", "HSE06-D3(BJ) single point, with a search for lower electronic states (102 atoms): 20 s on one H200.", "ωB97M-V single point, with a search for lower electronic states (102 atoms): 54 s on one H200.", "rev-vdW-DF2 single points on 4 structures in the DFT code, with a search for lower electronic states, 2 runs (138 atoms): 265 to 408 s each on 16 vCPUs (AMD EPYC, Intel Xeon).", "optB88-vdW single points on 4 structures in the DFT code, with a search for lower electronic states, 2 runs (138 atoms): 271 to 286 s each on 16 vCPUs (AMD EPYC).", "HSE06-D3(BJ) single points on 4 structures in the DFT code, with a search for lower electronic states, 2 runs (138 atoms): 3,105 to 3,722 s each on 16 vCPUs (AMD EPYC).", "a run of the DFT code that needed more memory, 2 runs (138 atoms): 4,101 to 4,305 s each on 16 vCPUs (AMD EPYC).", "ωB97M-V single points on 4 structures in the DFT code, with a search for lower electronic states, 2 runs (138 atoms): 4,999 to 5,382 s each on 32 vCPUs (AMD EPYC).", "r²SCAN+rVV10 force constants by finite differences in the DFT code, 27 runs (36 to 138 atoms): 172 to 2,437 s each on 16 vCPUs (AMD EPYC, Intel Xeon).", "HSE06-D3(BJ) single point, with a search for lower electronic states (138 atoms): 1,548 s on 16 vCPUs (Intel Xeon).", "ωB97M-V single point, with a search for lower electronic states (138 atoms): 2,035 s on 16 vCPUs (AMD EPYC).", "r²SCAN+rVV10 force constants by finite differences in the DFT code (5 atoms): 264 s on 8 vCPUs (Intel Xeon)."]}